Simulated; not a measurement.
{"formula": "CaAu9Al2", "space_group": "I4_1/amd", "property": "optical response and colour of a metal", "method": {"name": "r²SCAN", "program": "dft", "known_error": "In our tests on 21 metals, its reflectance near 633 nm missed the measured one by 4 percentage points in the median, but by 19 to 28 in copper, TiN and AuAl₂, and in an earlier test by 38 in VN."}, "notes": ["The spectrum is that of independent particles, without local fields or spin–orbit coupling. The free electrons' damping isn't calculated, but taken as 0.1 eV. The transitions between bands are smeared by 0.1 eV, and their lifetimes, which would smooth peaks and dips, are left out.", "A reflectance is a flat surface's at normal incidence, and the colour is that of its mirror reflection in daylight. They and ε are means over polarisations. The film is free-standing and has that mean ε, and the sunlight is AM1.5G. The sphere is far smaller than the wavelength, and a value for a range is a mean over photon energy.", "r²SCAN puts the filled d bands of Au too high, so any transitions from them begin too low, in a true metal by some tenths of an eV.", "The lowest plasmon is taken as the first energy at which ε₁ rises through zero with an ε₂ under 2, or under 5 if that zero is sharp."], "structure": {"origin_choice": 2, "cell": {"a": 11.246, "c": 7.047}, "sites": [["Ca", "4a", 0, 0.75, 0.125], ["Au", "4b", 0, 0.25, 0.375], ["Au", "32i", 0.1213, 0.057, 0.1755], ["Al", "8d", 0, 0, 0.5]], "relaxed_in": "r²SCAN", "starting_structure": "a calculated one from the Alexandria database"}, "values": {"unscreened_plasma_energy_of_free_electrons_eV": 4.67, "least_unscreened_plasma_energy_over_polarisations_eV": 4.46, "polarisation_of_plasmon_and_onset": "along c", "lowest_plasmon_eV": null, "interband_onset_eV": null, "reflectance_percent": {"450 nm": 59, "550 nm": 78, "633 nm": 82, "650 nm": 83}, "permittivity_at_633_nm": {"ε1": -17, "ε2": 8.5}, "interband_ε2": {"0.5 eV": 187, "0.75 eV": 79, "1 eV": 41, "1.25 eV": 25, "1.5 eV": 17, "2 eV": 7.8, "3 eV": 5.0, "5 eV": 5.1}, "plasmonic_quality_−ε1/ε2_at_633_nm": 2.0, "colour_CIELAB": {"L*": 90, "a*": -2, "b*": 15, "C*": 15}, "sunlight_absorbed_by_an_opaque_piece_percent": 22, "daylight_through_a_10_nm_film_percent": 41, "width_of_hyperbolic_range_eV": 0.0, "absorption_of_a_small_sphere_in_water_um2_per_um3": {"400 to 700 nm": 31, "700 to 1350 nm": 2.1}, "mean_interband_ε2_from_800_to_2500_nm": 58}, "ground_state": {"method": "r²SCAN", "program": "dft", "energy_above_hull_meV_per_atom": 40, "magnetic_order": "none"}, "notes_on_the_results": {"notes": ["The free electrons' plasma energy is 4.67 eV (4.5 across c and 5.1 along c). The plasmon is given for light polarised along c, where the crystal conducts best. That polarisation's ε₁ first rises through zero at 6.26 eV, but with an ε₂ of 3.0 that is too damped to count as a plasmon. With such a loss a zero counts only if its width is under a fifth of its energy, and this one's width is 4.30 eV. That polarisation has no plasmon up to 22 eV.", "Up to 8 eV, the mean ε₂ of the transitions between bands has a local peak of 7.2 at 3.6 eV. For light polarised along c, the ε₂ of the transitions between bands is already over 1 at 0.3 eV, the lowest energy that is looked at, so no onset is given.", "At 633 nm, depending on the polarisation, it reflects 81% across c and 84% along c, a contrast of 3 points.", "Between 0.5 and 5 eV, a small sphere of it in water absorbs with its most prominent peak at 2.84 eV, where its cross-section for each volume is 64 μm² per μm³ and ε is −3.3 + 4.7i for the polarisation that absorbs most. By 5 eV that cross-section has risen further, to 91. The sphere's plasmon needs ε₁ near −3.5 and a small ε₂."]}, "run_times": {"this_property": ["r²SCAN single point with independent-particle optics (24 atoms, 160 k-points, 80-point k-mesh for the optics, 331 bands, k·p interpolation between the k-points): 1.9 min on 16 vCPUs (Intel Xeon)."]}}